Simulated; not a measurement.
{"formula": "TlCr(PO4)2", "space_group": "R-3", "property": "magnetocrystalline anisotropy and orbital moments", "method": {"name": "r²SCAN with spin–orbit coupling, by second variation with a local stand-in for r²SCAN's exchange–correlation kernel in the spins' response", "program": "dft", "known_error": "On 20 ferromagnetic metals in our tests, given their measured structures and orders, it had the measured easy direction for 15 and the anisotropy constant within a factor of two for 10, but another order can reverse its sign."}, "notes": ["The finest k-mesh has 2,048 points, with 90 empty bands and a smearing of 0.1 eV.", "An element's sites are numbered as they come in the structure.", "The remaining notes are on the crystal's structure and ground state.", "r²SCAN+U can choose the wrong magnetic order, or give one to a crystal that really has none."], "caution": "The crystal's structure or ground state is in some doubt; see the notes after the results.", "values": {"anisotropy_constant_MJ_per_m3": null}, "structure": {"cell": {"a": 4.727, "c": 22.874}, "sites": [["Tl", "3a", 0, 0, 0], ["Cr", "3b", 0, 0, 0.5], ["P", "6c", 0, 0, 0.2368], ["O", "6c", 0, 0, 0.3038], ["O", "18f", 0.0091, 0.3762, 0.882]], "relaxed_in": "r²SCAN+U (U = 1 eV on Cr)", "starting_structure": "a calculated one from the Alexandria database"}, "ground_state": {"method": "r²SCAN+U", "program": "dft", "energy_above_hull_meV_per_atom": 119, "magnetic_order": "ferromagnetic"}, "notes_on_the_results": {"notes": ["None of the figures below is given as a value, since it is an oxide or a halide that comes out as a metal, which is often false and then spoils the anisotropy.", "Spin–orbit coupling is added to the collinear state by second variation. In r²SCAN the spin moments within atomic spheres are Tl −0.19, Cr 1.63, O1 −0.18, O2 −0.04 μB. This calculation leaves out the U, so its moments and gap differ from the ground state's. The net spin moment gives μ₀M = 0.08 T.", "The spins come out lying in the plane at right angles to c. Along c they cost 0.164 meV per magnetic atom more, so K = −0.178 MJ/m³, to within about 0.007 from the k-points and their smearing.", "Orbital moments within atomic spheres, in second variation, with the spins along c and then along a, and positive where parallel to the atom's spin: Cr −0.028 and −0.038; O1 0.003 and 0.000 μB.", "The remaining notes are on the crystal's structure and ground state.", "The crystal comes out as a metal with its U, which suits insulators: a U favours moments, and an order of charges or orbitals that would open a gap can be missed."]}, "run_times": {"this_property": ["r²SCAN single point with force-theorem magnetic anisotropy, 2 runs (12 atoms, 256 k-points, spin-polarised): 25 s and 94 s (2,048-point k-mesh for the non-self-consistent bands) on 16 vCPUs (Intel Xeon).", "pymatgen, Ewald sums of magnetic dipoles: 1 s on 4 vCPUs (Intel Xeon).", "Together these used 32 vCPU-minutes."]}}